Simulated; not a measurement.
{"formula": "Ba3Pd2Sb3", "space_group": "Cmcm", "property": "relaxed structure and formation energy", "method": {"name": "r²SCAN+rVV10", "program": "dft"}, "notes": ["A learned potential took the relaxation's first steps, and DFT finished it. No distortion of lower symmetry was looked for, except any that an order of spins or orbitals brings, so the crystal may be unstable against one.", "The values with spin–orbit coupling rest on a further run, with no atom moved. All the others leave it out.", "The hull is built from a list of measured and predicted phases of these elements, in the same method. Most of those were relaxed by a learned potential and then loosely by DFT, which in a few left the potential's cell as it was.", "In our tests the cohesive energies of 22 transition metals missed by 0.4 eV per atom on average, and a compound carries its elements' errors in proportion.", "The states at the Fermi level are averaged over about 0.1 eV.", "A label such as Ba1 counts that element's sites, in the structure's order.", "The formation energy is relative to bcc Ba, fcc Pd (ferromagnetic in r²SCAN+rVV10, unlike the real metal; the moments lower that metal by about 10 meV per Pd atom) and rhombohedral Sb.", "Our list of phases has no other structure of this formula, so none was compared."], "structure": {"cell": {"a": 4.579, "b": 12.463, "c": 17.661}, "sites": [["Ba", "4c", 0, 0.062, 0.25], ["Ba", "8f", 0, 0.3551, 0.0942], ["Pd", "8f", 0, 0.3545, 0.6248], ["Sb", "4c", 0, 0.7735, 0.25], ["Sb", "8f", 0, 0.0826, 0.0567]], "relaxed_in": "r²SCAN+rVV10", "before_relaxation": {"source": "a calculated one from the Alexandria database", "space_group": "Cmcm", "cell": {"a": 4.634, "b": 12.633, "c": 17.891}, "sites": [["Ba", "4c", 0, 0.0606, 0.25], ["Ba", "8f", 0, 0.3544, 0.0928], ["Pd", "8f", 0, 0.3549, 0.6248], ["Sb", "4c", 0, 0.7717, 0.25], ["Sb", "8f", 0, 0.0817, 0.0578]]}}, "values": {"formation_energy_eV_per_atom": -1.061, "energy_above_hull_meV_per_atom": 20, "cohesive_energy_eV_per_atom": 4.06, "band_gap_eV": 0.0, "states_at_fermi_level_per_eV_per_atom": 0.22, "unenhanced_sommerfeld_coefficient_mJ_per_K2_per_mol_of_atoms": 0.52, "density_g_per_cm3": 6.53, "volume_Å3_per_atom": 31.49, "magnetic_order": "none", "formation_energy_with_spin_orbit_eV_per_atom": -1.06, "band_gap_with_spin_orbit_eV": 0.0, "states_at_fermi_level_with_spin_orbit_per_eV_per_atom": 0.23, "dimensions_of_bonding": 3, "is_polar": false, "nearest_neighbours_Å": {"Pd–Sb": 2.7, "Ba–Pd": 3.35, "Ba–Sb": 3.42}, "neighbours": {"Ba1": "4 Pd at 3.35 Å, 5 Sb (2 at 3.42, 2 at 3.49 and 1 at 3.60 Å) and 4 Ba at 4.41 Å", "Ba2": "7 Sb at 3.46 to 3.72 Å, 4 Pd (2 at 3.51, 1 at 3.66 and 1 at 3.87 Å) and 2 Ba at 4.41 Å", "Pd": "3 Sb (2 at 2.70 and 1 at 2.73 Å) and 6 Ba at 3.35 to 3.87 Å", "Sb1": "2 Pd at 2.73 Å (108° apart) and 7 Ba (2 at 3.49, 1 at 3.60 and 4 at 3.72 Å)", "Sb2": "2 Pd at 2.70 Å, 1 Sb at 2.87 Å and 6 Ba at 3.42 to 3.70 Å"}, "lowest_mixture_of_other_formulas": [{"formula": "BaPdSb", "space_group": "P-6m2", "share_of_atoms": 0.375, "formation_energy_eV_per_atom": -1.019, "structure_is_by_analogy": true}, {"formula": "Ba3Pd4Sb4", "space_group": "C2/m", "share_of_atoms": 0.344, "formation_energy_eV_per_atom": -0.958, "structure_is_from": "Alexandria"}, {"formula": "Ba5Sb4", "space_group": "Cmce", "share_of_atoms": 0.281, "formation_energy_eV_per_atom": -1.316, "structure_is_from": "the Materials Project"}], "energy_above_that_mixture_meV_per_atom": 20}, "notes_on_the_results": {"notes": ["The relaxed crystal is itself among the listed phases, one from Alexandria.", "No moments survive from a start with parallel spins.", "Its electrons could fill whole bands, but these overlap the next by at least 1.62 eV."], "on_the_method": {"known_error": "On compounds with a large volume per atom in our tests, it missed measured formation enthalpies by 0.06 eV per atom and volumes by 1.7% on average. Its competing phases and elements may have used any of our builds. Put on one zero, their energies agreed within 0.13 meV per atom in nine of ten, but about one magnetic run in fifty ended in another state."}}, "run_times": {"relaxation_and_ground_state": ["The learned potential PET-MAD, first guess at the structure, which DFT may not use (16 atoms): 18 s on 4 vCPUs (AMD EPYC).", "r²SCAN+rVV10 single point (16 atoms, 24 k-points, spin-polarised): 23 s on 4 vCPUs (AMD EPYC).", "r²SCAN+rVV10 single point, 3 runs (16 atoms): from 7 s (96 k-points, light settings) to 23 s (192 k-points) on 16 vCPUs (AMD EPYC), summing to 44 s.", "r²SCAN+rVV10 relaxation (16 atoms, 96 k-points, 5 steps): 44 s on 16 vCPUs (Intel Xeon).", "r²SCAN+rVV10 single point with band energies (16 atoms, 120 k-points, bands at 112 k-points): 27 s on 16 vCPUs (AMD EPYC).", "r²SCAN+rVV10 single point with density of states (16 atoms, 54 k-points, 432-point k-mesh for the density of states): 30 s on 16 vCPUs (AMD EPYC).", "r²SCAN+rVV10+SOC single point with density of states (16 atoms, 54 k-points, 432-point k-mesh for the density of states): 70 s on 16 vCPUs (AMD EPYC).", "Together these used 60 vCPU-minutes."]}}